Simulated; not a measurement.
{"formula": "Au2MnAl", "space_group": "P4/mmm", "property": "magnetic moments under pressure", "method": {"name": "r²SCAN, from cells of slightly less and more volume with the shape and atoms relaxed, at 0 K", "program": "dft", "known_error": "In our tests of r²SCAN on three strongly magnetic metals, the net moment's fall with pressure was within 12% of the measured one in two of them, but three times too small in YFe₂, and in 29 crystals whose d ln m/d ln V was 1 or more, another meta-GGA found no magnetic order in half, and typically differed by a factor of two in the rest."}, "notes": ["The values leave out spin–orbit coupling.", "The remaining notes are on the crystal's structure and ground state.", "r²SCAN can give a metal moments that are too large, or that the real one lacks, and can choose the wrong order."], "values": {"log_moment_slope_with_log_volume": 0.4, "hydrostatic_bulk_modulus_GPa": 133}, "structure": {"cell": {"a": 4.33, "c": 3.438}, "sites": [["Au", "2e", 0, 0.5, 0.5], ["Mn", "1a", 0, 0, 0], ["Al", "1c", 0.5, 0.5, 0]], "relaxed_in": "r²SCAN", "starting_structure": "a calculated one from the Open Quantum Materials Database"}, "ground_state": {"method": "r²SCAN", "program": "dft", "energy_above_hull_meV_per_atom": 14, "magnetic_order": "antiferromagnetic"}, "notes_on_the_results": {"notes": ["With 2% less and more volume (steps of 0.02 in ln V), and the shape and atoms relaxed, in the same magnetic order, the pressure changes by +2.80 and −2.53 GPa, which is a bulk modulus of 133 GPa. Each 1% of volume changes a by 0.37% and c by 0.26%.", "The integral of the spin density's size, which is 1.13 μB per atom, changes by −0.83% when squeezed and by +0.79% when stretched, so d ln m/d ln V is 0.40."]}, "run_times": {"this_property": ["r²SCAN relaxation in a fixed cell, 7 runs (8 atoms, 648 k-points, spin-polarised, 1 step): 5 to 19 s each on 16 vCPUs, summing to 77 s."]}}